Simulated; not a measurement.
{"formula": "PbTi2O6", "space_group": "C2/m", "property": "lattice thermal conductivity", "of": {"temperature_K": 300}, "method": {"name": "the phonons' Boltzmann equation with three-phonon, four-phonon and isotope scattering, and wave-like tunnelling between branches, on forces from r²SCAN", "program": "The DFT code, phono3py 4.13 and FourPhonon 1.3, with our own scripts for the force constants", "known_error": "In our test of r²SCAN near 300 K on 44 crystals that are bonded in three dimensions, it lay typically 13% above single crystals' measured values and 50% above polycrystals', and one in ten was off by a factor of 2."}, "notes": ["The crystal is taken as perfectly ordered, and any mixing of its elements on one kind of site, as in a solid solution, would usually lower the conductivity, and greatly if their masses differ widely.", "The conductivity is a mean over directions, for the perfect lattice as it is at 0 K, whether or not that survives to this temperature.", "The force constants were fitted to the forces in 158 randomly displaced supercells, with Born charges found by perturbation theory with r²SCAN.", "The strongest bonds set the cubic forces' share, which says little of a loosely held atom.", "The carriers' medians are weighted by the heat that each mode carries, and that of the free path needn't be the product of the other two. These medians follow whichever modes still carry the heat, so more scattering can raise them.", "Branches are counted from the lowest at each wavevector.", "The phonons' mesh has 1,050 wavevectors, and a listed mode's share of the heat is that of all its equivalent wavevectors together. The modes nearest Γ also stand for the longer waves that the mesh misses, so their shares, and those of the lowest frequencies, depend on the mesh.", "Tunnelling between branches is in the conductivity, and is left out of the shares of the heat and of the medians.", "The grains' walls are taken to scatter every phonon. The values by axis within one grain have the bulk crystal's tunnelling.", "Wavevectors q are in the reciprocal axes of the conventional cell.", "The vibrations are calculated without spin–orbit coupling, which can shift them with such heavy atoms.", "The remaining notes are on the crystal's structure and ground state.", "The gap in r²SCAN is typically 20 to 30% too narrow, by our tests."], "values": {"conductivity_W_per_m_K": 5.7, "conductivity_by_axis_W_per_m_K": {"a": 4.9, "b": 7.2, "c": 5.2}, "principal_conductivities_W_per_m_K": [4.8, 5.2, 7.2], "isotopically_pure_conductivity_W_per_m_K": 5.7, "conductivity_in_100_nm_grains_W_per_m_K": 4.1, "conductivity_by_axis_within_one_100_nm_grain_W_per_m_K": {"a": 3.1, "b": 5.7, "c": 3.4}, "frequency_below_which_heat_is_carried_in_100_nm_grains_cm-1": {"50%": 106, "90%": 400}, "percent_of_heat_by_the_lowest_three_branches_in_100_nm_grains": 54, "lattice_thermal_diffusivity_mm2_per_s": 2.2, "isochoric_heat_capacity_MJ_per_m3_K": 2.62, "heat_carriers": {"median_free_path_nm": 22, "median_speed_km_per_s": 2.9, "median_lifetime_ps": 8.3, "percent_of_heat_capacity_that_carries_half_the_heat": 1.0}, "frequency_below_which_heat_is_carried_cm-1": {"50%": 61, "90%": 346}, "percent_of_heat_by_frequency_cm-1": {"0 to 50": 40, "50 to 100": 24, "100 to 150": 9, "150 to 200": 6, "200 to 250": 4, "250 to 300": 4, "300 to 350": 3, "350 to 400": 3, "400 to 450": 2, "450 to 500": 1, "over 500": 4}, "percent_of_heat_by_branch": {"1": 23, "2": 23, "3": 21, "4": 5, "5": 4, "6": 3, "7 to 27": 22}, "modes_that_carry_the_most_heat": [{"branch": 1, "at": "q = (1/5, 0, −1/7)", "equivalent_wavevectors": 2, "frequency_cm-1": 22, "speed_km_per_s": 2.5, "lifetime_ps": 230, "percent_of_heat": 4.0}, {"branch": 1, "at": "q = (0, 1/15, 0)", "equivalent_wavevectors": 2, "frequency_cm-1": 16, "speed_km_per_s": 2.8, "lifetime_ps": 180, "percent_of_heat": 3.2}, {"branch": 2, "at": "q = (1/5, 0, −1/7)", "equivalent_wavevectors": 2, "frequency_cm-1": 28, "speed_km_per_s": 3.4, "lifetime_ps": 85, "percent_of_heat": 2.7}, {"branch": 3, "at": "q = (1/5, 0, 0)", "equivalent_wavevectors": 2, "frequency_cm-1": 48, "speed_km_per_s": 5.8, "lifetime_ps": 25, "percent_of_heat": 2.2}, {"branch": 3, "at": "q = (0, 0, 1/7)", "equivalent_wavevectors": 2, "frequency_cm-1": 49, "speed_km_per_s": 6.1, "lifetime_ps": 22, "percent_of_heat": 2.2}, {"branch": 3, "at": "q = (1/5, 0, −1/7)", "equivalent_wavevectors": 2, "frequency_cm-1": 49, "speed_km_per_s": 5.7, "lifetime_ps": 20, "percent_of_heat": 1.8}, {"branch": 3, "at": "q = (0, 1/15, 0)", "equivalent_wavevectors": 2, "frequency_cm-1": 42, "speed_km_per_s": 6.0, "lifetime_ps": 21, "percent_of_heat": 1.6}, {"branch": 3, "at": "q = (1/5, 1/15, −1/7)", "equivalent_wavevectors": 4, "frequency_cm-1": 60, "speed_km_per_s": 4.8, "lifetime_ps": 16, "percent_of_heat": 1.6}], "heat_capacity_weighted_anharmonic_linewidth_percent_of_frequency": 3.1, "cubic_forces_at_classical_thermal_displacements_percent_of_harmonic": 15, "four_phonon_percent_of_heat_carrying_phonons_scattering": 6, "tunnelling_percent_of_conductivity": 9}, "structure": {"cell": {"a": 9.827, "b": 3.657, "c": 6.711, "beta": 115.84}, "sites": [["Pb", "2a", 0, 0, 0], ["Ti", "4i", 0.177, 0, 0.6155], ["O", "4i", 0.0156, 0, 0.6932], ["O", "4i", 0.2899, 0, 0.4145], ["O", "4i", 0.3484, 0, 0.8946]], "relaxed_in": "r²SCAN", "starting_structure": "a calculated one, made by putting other elements into a structure from the Materials Project or the Crystallography Open Database and relaxing it with the learned potential PET-OMat"}, "ground_state": {"method": "r²SCAN", "program": "dft", "energy_above_hull_meV_per_atom": 17, "magnetic_order": "none"}, "notes_on_the_results": {"notes": ["The direction of the lowest principal value lies 10° from the normal to b and c.", "The conductivity would be 6% higher without four-phonon scattering, and unchanged in the relaxation-time approximation.", "Our own correction for the longest sound waves, which phono3py's mesh samples poorly, gives 13% of the conductivity.", "Tunnelling isn't calculated again for the mean values without four-phonon scattering, with one isotope of each element and in grains, but is held at 0.50 W/(m K).", "By the fitted force constants, the lowest optical mode at Γ is 103 cm⁻¹, moving the atoms mostly along b, with 45% of its kinetic energy on Pb, 37% on Ti and 18% on O; and the lowest mode of the waves that double the cell, at q = (1, 0, 1/2), is 54 cm⁻¹, moving the atoms mostly along b, with 83% of its kinetic energy on Pb.", "A separate calculation of its harmonic spectrum, by frozen waves, found no imaginary mode at its own wavevectors."]}, "run_times": {"this_property": ["Drawing of randomly displaced supercells: 2 s on 4 vCPUs (AMD EPYC).", "r²SCAN single point, 80 runs: from 7 s (45 atoms, 12 k-points) to 25 s (45 atoms, 20 k-points) on 16 vCPUs (AMD EPYC), summing to 16 min.", "r²SCAN single point, 82 runs: from 16 s (27 atoms, 24 k-points) to 35 s (36 atoms, 18 k-points) on 4 vCPUs (AMD EPYC), summing to 34 min.", "r²SCAN DFPT permittivity and Born charges with their ground state (9 atoms, 144 k-points, further k-points of its own for the field's response): 41 s on 4 vCPUs (Intel Xeon 6975P-C).", "phono3py and FourPhonon, phonon Boltzmann transport with three-phonon scattering and randomly sampled four-phonon processes, after a fit of force constants to given forces (9 atoms, 1,050 three-phonon q-points): 8.8 min on 16 vCPUs (AMD EPYC).", "Together these used 8.9 vCPU-hours."]}}